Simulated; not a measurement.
{"formula": "Hf3NiBe2Al3", "space_group": "P-62m", "property": "electric field gradients and quadrupole couplings", "method": {"name": "r²SCAN", "program": "our DFT code", "known_error": "In our tests on 74 crystals, 83 quadrupole couplings of various elements lay typically 10% from the measured ones, and within 25% four times in five, though small ones can be far off."}, "notes": ["The gradients are for atoms at rest. Vzz is the tensor's principal value of largest size. A coupling is the size of eQVzz/h, for the isotope's tabulated quadrupole moment Q (Stone, IAEA, INDC(NDS)-0833, 2021).", "Spin–orbit coupling is left out, which can move the gradients at and beside Hf. In our tests it moved some heavy elements' by next to nothing, and Bi's in Bi₂Se₃ by over half.", "The gradient at Ni is less sure than the known error says. In our repeats of gradients over 0.3 × 10²¹ V/m² that passed our other checks, our DFT code's and VASP's sizes differed by over a quarter at 17 of 48 sites of Ni and 12 of 44 of Ir, against 4% of all others."], "caution": "Some of these results are doubtful; see the notes after them.", "structure": {"cell": {"a": 6.343, "c": 3.898}, "sites": [["Hf", "3f", 0.4164, 0, 0], ["Ni", "1a", 0, 0, 0], ["Be", "2d", "1/3", "2/3", 0.5], ["Al", "3g", 0.7524, 0, 0.5]], "relaxed_in": "r²SCAN", "starting_structure": "a guess, made by putting other elements into another crystal's structure, and relaxing or resizing it with learned potentials"}, "values": {"sites": {"Hf": {"Vzz_1e21_V_per_m2": -16.2, "asymmetry": 0.04, "isotope": "177Hf", "quadrupole_coupling_size_MHz": 1324, "highest_NQR_line_MHz": 284}, "Ni": {"Vzz_1e21_V_per_m2": -2.04, "asymmetry": 0.0, "isotope": "61Ni", "quadrupole_coupling_size_MHz": 7.98, "highest_NQR_line_MHz": 3.99}, "Be": {"Vzz_1e21_V_per_m2": -0.26, "asymmetry": 0.0, "isotope": "9Be", "quadrupole_coupling_size_MHz": 0.332, "highest_NQR_line_MHz": 0.166}, "Al": {"Vzz_1e21_V_per_m2": -0.58, "asymmetry": 0.79, "Vzz_axis": "along c", "isotope": "27Al", "quadrupole_coupling_size_MHz": 2.04, "highest_NQR_line_MHz": 0.559}}}, "ground_state": {"method": "r²SCAN", "program": "our DFT code", "energy_above_hull_meV_per_atom": 0, "magnetic_order": "none"}, "notes_on_the_results": {"notes": ["By Löwdin's projections, Al's p orbital along the axis of Vzz holds 0.88 electrons, and the two across it 0.74 each on average. These counts move charge from anions to cations, so they compare only between sites with like neighbours, and to about 0.03 electron. In our tests an imbalance of under 0.2 electron followed the gradient poorly.", "At Hf, Ni and Be, a coarser mesh of k-points may change the gradient by up to a quarter, or by 0.04 × 10²¹ V/m² where it is small."]}, "run_times": {"this_property": ["Our DFT code, r²SCAN single point with electric field gradients (9 atoms, 3,549 k-points): 24 s on 16 vCPUs (Intel Xeon).", "Our DFT code, r²SCAN single point with electric field gradients (9 atoms, 1,600 k-points): 55 s on 4 vCPUs (Intel Xeon).", "Our DFT code, r²SCAN single point (9 atoms, 832 k-points): 43 s on 4 vCPUs (Intel Xeon).", "Together these used 13 vCPU-minutes."]}}